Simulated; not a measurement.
{"formula": "GaAl14Si", "space_group": "Amm2", "property": "plasma frequency and Fermi velocity", "method": {"name": "r²SCAN", "program": "The DFT code and BoltzTraP2 26.3.1", "known_error": "In our tests on 28 metals, its plasma frequencies missed the measured ones by 13% in the median and were mostly too high, most of all in the magnets Fe and FeSn, at 1.7 and 2.6 times the measured."}, "notes": ["BoltzTraP2 interpolated the bands from 14269 irreducible k-points. The sums over the Fermi surface are at 300 K, without spin–orbit coupling. The plasma frequency is Drude's, unscreened. All electrons are taken to have one mean free path λ, which isn't calculated. Correlations that make electrons heavier are left out."], "structure": {"cell": {"a": 9.249, "b": 5.656, "c": 9.708}, "sites": [["Ga", "2a", 0, 0, 0], ["Al", "2b", 0.5, 0, 0.1668], ["Al", "2b", 0.5, 0, 0.6664], ["Al", "4c", 0.2472, 0, 0.3343], ["Al", "4c", 0.2509, 0, 0.8333], ["Al", "4d", 0, 0.2498, 0.751], ["Al", "4e", 0.5, 0.2506, 0.9167], ["Al", "8f", 0.2489, 0.2489, 0.5834], ["Si", "2a", 0, 0, 0.5037]], "relaxed_in": "r²SCAN", "starting_structure": "a calculated one from the Alexandria database"}, "values": {"plasma_frequency_eV": 9.3, "rms_fermi_velocity_1e5_m_per_s": 11.9, "resistivity_times_mean_free_path_1e-16_ohm_m2": 7.21, "lowest_plasma_frequency_eV": 8.97, "highest_plasma_frequency_eV": 9.72, "resistivity_times_mean_free_path_along_best_axis_1e-16_ohm_m2": 7.01, "resistivity_times_mean_free_path_along_worst_axis_1e-16_ohm_m2": 7.45}, "ground_state": {"method": "r²SCAN", "program": "dft", "energy_above_hull_meV_per_atom": 66, "magnetic_order": "none"}, "notes_on_the_results": {"notes": ["The plasma frequency is 9.72 eV along a, 9.20 along b and 8.97 along c, with a root mean square of 9.30. On their own k-mesh, these sums have 0.37 states per eV and atom at the Fermi level.", "The resistivity times λ is 7.01 × 10⁻¹⁶ Ω m² along a, 7.19 along b and 7.45 along c, with a harmonic mean of 7.21."]}, "run_times": {"this_property": ["r²SCAN single point with band energies, 26 runs (16 atoms, 180 k-points): from 12 s (bands at 64 k-points) to 60 s (bands at 1,586 k-points) on 16 vCPUs (AMD EPYC), summing to 17 min.", "BoltzTraP2, band interpolation and Boltzmann transport, 5 runs (16 atoms, 10 bands): from 18 s (64 irreducible k-points) to 55 s (2,496 irreducible k-points) on 4 vCPUs (AMD EPYC), summing to 2.3 min.", "BoltzTraP2, band interpolation and Boltzmann transport, 2 runs (16 atoms, 10 bands): 2.6 min (6,720 irreducible k-points) and 15 min (14,269 irreducible k-points) on 32 vCPUs.", "Together these used 14 vCPU-hours."]}}